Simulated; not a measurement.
{"formula": "CeTa3O9", "space_group": "C2/m", "property": "band gap", "method": {"name": "HSE06, without phonons or spin–orbit coupling", "program": "dft", "known_error": "We have no test on such magnets, and in our tests on 44 magnetic insulators of 3d metals HSE06 missed the measured gap by 0.7 eV on average."}, "notes": ["Spin–orbit coupling, which is left out, splits a partly filled f shell, and may change this gap markedly.", "Coordinates of k are in the reciprocal axes of the conventional cell.", "The remaining notes are on the crystal's structure and ground state.", "A real form can lie above another if it is made at high pressure or temperature. DFT can also misrank two forms, as r²SCAN puts rutile above anatase, and hcp Co above bcc.", "r²SCAN+U can choose the wrong magnetic order, or give one to a crystal that really has none."], "caution": "The crystal's structure or ground state is in some doubt; see the notes after the results.", "structure": {"cell": {"a": 12.444, "b": 7.642, "c": 6.598, "beta": 93.45}, "sites": [["Ce", "4i", 0.2402, 0, 0.5472], ["Ta", "4e", 0.25, 0.25, 0], ["Ta", "8j", 0.0319, 0.2491, 0.2623], ["O", "4i", 0.0376, 0, 0.2285], ["O", "4i", 0.2318, 0, 0.9254], ["O", "4i", 0.4331, 0, 0.7064], ["O", "8j", 0.0912, 0.2324, 0.5653], ["O", "8j", 0.0918, 0.2819, 0.9515], ["O", "8j", 0.2054, 0.2154, 0.2765]], "relaxed_in": "r²SCAN+U (U = 1 eV on Ce)", "starting_structure": "a measured one from the Crystallography Open Database"}, "values": {"band_gap_eV": 2.58, "gap_type": "indirect, but nearly direct", "valence_top_at": "Γ", "conduction_bottom_at": "zone-boundary point k = (1, 0, −0.5)", "least_direct_gap_eV": 2.59, "least_direct_gap_at": "zone-boundary point k = (1, 0, −0.5)", "band_gap_with_spin_orbit_eV": null, "sizes_of_the_largest_moments_within_atomic_spheres_μB": {"Ce": 0.95}}, "ground_state": {"method": "r²SCAN+U", "program": "dft", "energy_above_hull_meV_per_atom": 7, "band_gap_eV": 1.07, "band_gap_with_spin_orbit_eV": 1.01, "magnetic_order": "antiferromagnetic", "kind_of_order_is_decided_in_this_method": false}, "notes_on_the_results": {"notes": ["HSE06 with spin–orbit coupling isn't set up here for magnets. The change that the coupling makes in r²SCAN+U would leave a gap of 2.53 eV, but what it does to this partly filled shell there needn't hold in HSE06.", "The remaining notes are on the crystal's structure and ground state.", "The crystal lies 7 meV per atom above another structure of this formula, one built by analogy with a form of NdTa₃O₉, in space group P2_1/m.", "The magnetic order is undecided, since the lowest states are too close to rank with confidence.", "The gap depends on the order: in r²SCAN+U and on the same k-points, another state, with a net moment of 1.0 μB per formula unit, has a gap that is 0.09 eV narrower."]}, "run_times": {"this_property": ["HSE06 single point with band energies (26 atoms, 36 k-points, bands at 5 k-points, spin-polarised): 13 min on 16 vCPUs (AMD EPYC)."]}}